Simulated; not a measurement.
{"formula": "AgNi2VS4", "space_group": "P-42m", "property": "lattice thermal conductivity", "of": {"temperature_K": 300}, "method": {"name": "the phonons' Boltzmann equation with three-phonon, four-phonon and isotope scattering but none by electrons or spins, and wave-like tunnelling between branches, on forces from r²SCAN", "program": "The DFT code, phono3py 4.13 and FourPhonon 1.3, with our own scripts for the force constants", "known_error": "In our test on six metals, against the lattice's part in published calculations that have the electrons' scattering, three came within 15% and three were about 2 to 4 times too high, and four carbides and nitrides that we checked for their high values were 4 to 9 times too high."}, "notes": ["The crystal is taken as perfectly ordered, and any mixing of its elements on one kind of site, as in a solid solution, would usually lower the conductivity, and greatly if their masses differ widely.", "The conductivity is a mean over directions, for the perfect lattice as it is at 0 K, whether or not that survives to this temperature.", "The force constants were fitted to the forces in 68 randomly displaced supercells, without the long-range forces of Born charges, which need a gap.", "The forces are those of the antiferromagnetic state that was calculated, at 0 K. Heat that the spins carry is left out, and so is their scattering of phonons. That scattering would lower the lattice's part, above all where the spins are disordered.", "In r²SCAN the crystal has no gap, or one of under 0.1 eV. Heat that electrons carry, which is most of a good metal's, is left out, and so is their scattering of phonons. In our test, InAs, InSb and black phosphorus, whose calculated gaps are under 0.1 eV, came within 13% of their measured conductivities. Cu, TiC and θ-TaN came within 15% of the lattice's part in published calculations that have that scattering, but W was 4 times as high. Al was about 2 to 3.5 times as high as published even without it. TiN, HfN, TaC and NbC, which were checked for their high values, were 4 to 9 times as high as published lattice parts.", "The strongest bonds set the cubic forces' share, which says little of a loosely held atom.", "The carriers' medians are weighted by the heat that each mode carries, and that of the free path needn't be the product of the other two. These medians follow whichever modes still carry the heat, so more scattering can raise them.", "Branches are counted from the lowest at each wavevector.", "The phonons' mesh has 1,331 wavevectors, and a listed mode's share of the heat is that of all its equivalent wavevectors together. The modes nearest Γ also stand for the longer waves that the mesh misses, so their shares, and those of the lowest frequencies, depend on the mesh. The four-phonon rates are sampled at random, so the lifetime and share of a mode that is scattered mostly that way can be far off.", "Tunnelling between branches is in the conductivity, and is left out of the shares of the heat and of the medians.", "The heat capacity and the diffusivity too are the vibrations' alone.", "The supercells' electrons are smeared by 0.2 eV, which weakens any anomaly that comes from the Fermi surface.", "Wavevectors q are in the reciprocal axes of the conventional cell.", "The remaining notes are on the crystal's structure and ground state.", "Without a U, r²SCAN can turn an insulating sulfide or selenide with moments into a metal, as r²SCAN did GaV₄S₈ in our tests, though most such metals had no gap in HSE06 either.", "r²SCAN can give a metal moments that are too large, or that the real one lacks, and can choose the wrong order."], "caution": "Some of these results are doubtful; see the notes after them.", "structure": {"cell": {"a": 5.352, "c": 5.788}, "sites": [["Ag", "1a", 0, 0, 0], ["Ni", "2f", 0.5, 0, 0.5], ["V", "1c", 0, 0, 0.5], ["S", "4n", 0.2476, 0.2476, 0.2986]], "relaxed_in": "r²SCAN", "starting_structure": "a calculated one from the Open Quantum Materials Database"}, "values": {"conductivity_W_per_m_K": 1.8, "conductivity_by_axis_W_per_m_K": {"a": 1.9, "b": 1.9, "c": 1.4}, "isotopically_pure_conductivity_W_per_m_K": 1.8, "conductivity_in_100_nm_grains_W_per_m_K": 1.2, "conductivity_by_axis_within_one_100_nm_grain_W_per_m_K": {"a": 1.4, "b": 1.4, "c": 0.92}, "frequency_below_which_heat_is_carried_in_100_nm_grains_cm-1": {"50%": 35, "90%": 96}, "percent_of_heat_by_the_lowest_three_branches_in_100_nm_grains": 68, "lattice_thermal_diffusivity_mm2_per_s": 0.99, "isochoric_heat_capacity_MJ_per_m3_K": 1.77, "heat_carriers": {"median_free_path_nm": 35, "median_speed_km_per_s": 1.9, "median_lifetime_ps": 16, "percent_of_heat_capacity_that_carries_half_the_heat": 0.61}, "frequency_below_which_heat_is_carried_cm-1": {"50%": 30, "90%": 84}, "percent_of_heat_by_frequency_cm-1": {"0 to 20": 15, "20 to 40": 54, "40 to 60": 8, "60 to 80": 10, "80 to 100": 7, "100 to 120": 1, "120 to 140": 1, "over 140": 4}, "percent_of_heat_by_branch": {"1": 24, "2": 35, "3": 19, "4": 4, "5": 6, "6": 7, "7 to 24": 5}, "modes_that_carry_the_most_heat": [{"branch": 2, "at": "q = (1/11, 0, 0)", "equivalent_wavevectors": 4, "frequency_cm-1": 11, "speed_km_per_s": 1.8, "lifetime_ps": 160, "percent_of_heat": 4.7}, {"branch": 2, "at": "q = (1/11, 0, 1/11)", "equivalent_wavevectors": 8, "frequency_cm-1": 20, "speed_km_per_s": 2.8, "lifetime_ps": 39, "percent_of_heat": 4.1}, {"branch": 3, "at": "q = (1/11, 0, 1/11)", "equivalent_wavevectors": 8, "frequency_cm-1": 29, "speed_km_per_s": 3.6, "lifetime_ps": 21, "percent_of_heat": 3.9}, {"branch": 3, "at": "q = (1/11, 0, 0)", "equivalent_wavevectors": 4, "frequency_cm-1": 26, "speed_km_per_s": 4.3, "lifetime_ps": 25, "percent_of_heat": 3.9}, {"branch": 2, "at": "q = (1/11, 1/11, 1/11)", "equivalent_wavevectors": 8, "frequency_cm-1": 24, "speed_km_per_s": 2.5, "lifetime_ps": 41, "percent_of_heat": 3.4}, {"branch": 1, "at": "q = (1/11, 0, 1/11)", "equivalent_wavevectors": 8, "frequency_cm-1": 13, "speed_km_per_s": 1.7, "lifetime_ps": 72, "percent_of_heat": 2.9}, {"branch": 3, "at": "q = (0, 0, 1/11)", "equivalent_wavevectors": 2, "frequency_cm-1": 22, "speed_km_per_s": 4.1, "lifetime_ps": 41, "percent_of_heat": 2.6}, {"branch": 2, "at": "q = (2/11, 1/11, 1/11)", "equivalent_wavevectors": 16, "frequency_cm-1": 31, "speed_km_per_s": 2.4, "lifetime_ps": 21, "percent_of_heat": 2.5}], "heat_capacity_weighted_anharmonic_linewidth_percent_of_frequency": 2.8, "cubic_forces_at_classical_thermal_displacements_percent_of_harmonic": 21, "four_phonon_percent_of_heat_carrying_phonons_scattering": 24, "tunnelling_percent_of_conductivity": 5}, "ground_state": {"method": "r²SCAN", "program": "dft", "energy_above_hull_meV_per_atom": 27, "magnetic_order": "antiferromagnetic"}, "notes_on_the_results": {"notes": ["Its phonons live so long that scattering by electrons, which is left out, may well dominate. So the conductivity may be several times too high, and fall too fast with temperature.", "The conductivity would be 33% higher without four-phonon scattering, and 1% lower in the relaxation-time approximation.", "Our own correction for the longest sound waves, which phono3py's mesh samples poorly, gives 13% of the conductivity.", "The grains' walls are taken to scatter every phonon. The conductivity in grains includes 0.09 W/(m K) of tunnelling, which was calculated again with the walls' scattering added to the modes' widths. The values by axis within one grain include tunnelling.", "Tunnelling isn't calculated again for the mean values without four-phonon scattering and with one isotope of each element, but is held at 0.09 W/(m K).", "By the fitted force constants, the lowest optical mode at Γ is 59 cm⁻¹, moving the atoms mostly perpendicular to c, with 65% of its kinetic energy on Ag, 20% on Ni and 12% on S; and the lowest mode of the waves that double the cell, at R, is 25 cm⁻¹, moving the atoms mostly perpendicular to c, with 72% of its kinetic energy on Ag, 15% on S and 12% on Ni. Under 40 cm⁻¹ the fit can be off by tens of cm⁻¹, and can hide a weak instability. A mode can be low because its atoms are heavy, so these shares needn't show which atom is held most loosely.", "A separate calculation of its harmonic spectrum, by frozen waves, found no imaginary mode at its own wavevectors."]}, "run_times": {"this_property": ["Drawing of randomly displaced supercells: 1 s on 4 vCPUs (AMD EPYC).", "r²SCAN single point, 72 runs (spin-polarised): from 47 s (48 atoms, 16 k-points) to 4.5 min (80 atoms, 3×3×3 k-mesh) on 16 vCPUs, summing to 2.4 h.", "phono3py and FourPhonon, phonon Boltzmann transport with three-phonon scattering and randomly sampled four-phonon processes, after a fit of force constants to given forces (8 atoms, 1,331 three-phonon q-points): 2.8 min on 16 vCPUs (AMD EPYC).", "Together these used 39 vCPU-hours."]}}